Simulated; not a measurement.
{"formula": "Cs2PtBr2Cl4", "space_group": "I4/mmm", "property": "relaxed structure and formation energy", "method": {"name": "r²SCAN+rVV10", "program": "dft"}, "notes": ["The values with spin–orbit coupling rest on a further run, with no atom moved. All the others leave it out.", "The hull is built from a list of measured and predicted phases of these elements, in the same method. Most of those were relaxed by a learned potential and then loosely by DFT, which in a few left the potential's cell as it was.", "In our tests the cohesive energies of 22 transition metals missed by 0.4 eV per atom on average, and a compound carries its elements' errors in proportion.", "The formation energy is relative to bcc Cs, fcc Pt, solid Br₂ and Cl₂ molecules.", "Our list of phases has no other structure of this formula, so none was compared.", "In our tests on compounds of Rh, Ir, Pd, Pt or Au with oxygen or a halogen, the gap in r²SCAN+rVV10 was typically 30 to 50% narrower than HSE06's, which may itself be too wide.", "With spin–orbit coupling a gap in r²SCAN+rVV10 is usually too narrow, so it needn't be nearer the real one than the gap without."], "structure": {"cell": {"a": 7.413, "c": 9.916}, "sites": [["Cs", "4d", 0, 0.5, 0.25], ["Pt", "2a", 0, 0, 0], ["Br", "4e", 0, 0, 0.2509], ["Cl", "8h", 0.2231, 0.2231, 0]], "relaxed_in": "r²SCAN+rVV10", "before_relaxation": {"source": "a calculated one, made by putting other elements into a structure from the Materials Project or the Crystallography Open Database and relaxing it with the learned potential PET-OMat", "space_group": "C2/m", "cell": {"a": 10.576, "b": 10.904, "c": 7.564, "beta": 134.32}, "sites": [["Cs", "4g", 0, 0.2524, 0], ["Pt", "2c", 0, 0, 0.5], ["Br", "4i", 0.232, 0, 0.49], ["Cl", "4h", 0, 0.2157, 0.5], ["Cl", "4i", 0.2219, 0, 0.9344]]}}, "values": {"formation_energy_eV_per_atom": -1.47, "energy_above_hull_meV_per_atom": 2, "cohesive_energy_eV_per_atom": 3.24, "band_gap_eV": 1.75, "gap_is_direct": false, "least_direct_gap_eV": 1.76, "density_g_per_cm3": 4.65, "volume_Å3_per_atom": 30.27, "magnetic_order": "none", "formation_energy_with_spin_orbit_eV_per_atom": -1.474, "band_gap_with_spin_orbit_eV": 1.56, "least_direct_gap_with_spin_orbit_eV": 1.56, "dimensions_of_bonding": 3, "is_polar": false, "nearest_neighbours_Å": {"Pt–Cl": 2.34, "Pt–Br": 2.49, "Cs–Cl": 3.62}, "neighbours": {"Cs": "8 Cl at 3.62 Å and 4 Br at 3.71 Å [CsCl₈Br₄ cuboctahedron]", "Pt": "4 Cl at 2.34 Å and 2 Br at 2.49 Å [PtCl₄Br₂ octahedron]", "Br": "1 Pt at 2.49 Å and 4 Cs at 3.71 Å", "Cl": "1 Pt at 2.34 Å and 4 Cs at 3.62 Å"}, "lowest_mixture_of_other_formulas": [{"formula": "Cs2PtCl6", "space_group": "Fm-3m", "share_of_atoms": 0.667, "formation_energy_eV_per_atom": -1.592, "structure_is_from": "the Materials Project"}, {"formula": "Cs2PtBr6", "space_group": "Fm-3m", "share_of_atoms": 0.333, "formation_energy_eV_per_atom": -1.235, "structure_is_from": "the Materials Project"}], "energy_above_that_mixture_meV_per_atom": 2}, "notes_on_the_results": {"notes": ["DFT reaches this structure both by itself and after a learned potential has taken the relaxation's first steps. No distortion of lower symmetry was looked for, except any that an order of spins or orbitals brings, so the crystal may be unstable against one.", "The crystal's relaxation began in space group C2/m with 9 atoms in the primitive cell, and ended within 0.03 Å of the higher symmetry of space group I4/mmm.", "No moments survive from a start with parallel spins.", "The band gap is indirect, from Γ to the zone-boundary point k = (0, 0, 1). The least direct gap lies at the zone-boundary point k = (0, 0, 1). Here k is in the reciprocal axes of the conventional cell."], "on_the_method": {"known_error": "On compounds with a large volume per atom in our tests, it missed measured formation enthalpies by 0.06 eV per atom and volumes by 1.7% on average. Its competing phases and elements may have used any of our builds. Put on one zero, their energies agreed within 0.13 meV per atom in nine of ten, but about one magnetic run in fifty ended in another state."}}, "run_times": {"relaxation_and_ground_state": ["The learned potential PET-MAD, first guess at the structure, which DFT may not use (9 atoms): 10 s on 4 vCPUs (Intel Xeon).", "r²SCAN+rVV10 single point, 3 runs (9 atoms): from 3 s (3×3×3 k-mesh) to 16 s (36 k-points, spin-polarised) on 4 vCPUs, summing to 34 s.", "r²SCAN+rVV10 relaxation, 2 runs (9 atoms): 3 s (5×5×5 k-mesh, 2 steps) and 5 s (36 k-points, 7 steps) on 16 vCPUs (AMD EPYC).", "r²SCAN+rVV10 relaxation (9 atoms, 3×3×3 k-mesh, 4 steps): 7 s on 4 vCPUs (AMD EPYC).", "r²SCAN+rVV10 single point with band energies, 2 runs (9 atoms, 45 k-points): 14 s (bands at 8 k-points) and 19 s (bands at 47 k-points) on 4 vCPUs (Intel Xeon).", "r²SCAN+rVV10+SOC single point with band energies, 2 runs (9 atoms, 3×3×3 k-mesh): 5 s (bands at 8 k-points) and 7 s (with a search for the band edges over many further k-points) on 16 vCPUs (Intel Xeon).", "Together these used 11 vCPU-minutes."]}}